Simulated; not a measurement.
{"formula": "BaGaBi2", "space_group": "C2/c", "property": "orbital make-up of the electronic states", "method": {"name": "r²SCAN+rVV10, with Löwdin's projections of the states", "program": "our DFT code", "known_error": "In our tests on 61 crystals, our DFT code and VASP agreed within 0.05 eV on a centre and 1 point on a share nine times in ten, but another choice of orbitals often changes a share by 10 to 60% of itself, and typically moves a centre by 0.1 eV, or by 0.3 for an early metal's d and 0.7 for a metal's p."}, "notes": ["Our DFT code projects the states on free atoms' orbitals, made orthogonal by Löwdin's method, and our own script averages over energy, so counts and shares are approximate.", "A shell's centre is the mean energy of the middle 80% of its filled states, over all its element's atoms, and its marks are the means around their 10% and 90% points. Its count includes its share of the bonds, so a formally empty shell has one too.", "Energies are from the Fermi level, and states are counted down to −17 eV. A shell may have gaps between its marks, so its centre is a mean and needn't be a level. Weight in a distant band can pull a mark far out, and the centre too.", "Densities of states are of both spins, and are converged to about 5%, except beside narrow peaks and in dips. Those at the Fermi level are averaged over about 0.1 eV, so beside a steep edge they take in its tail.", "The rest of the states lies in shells that aren't named, such as most elements' outer s, or in no orbital, as between the atoms. Most metals' empty p shells aren't projected on, so their neighbours' counts and shares take in part of that weight.", "The empty d shell of Ba is projected on for the shares, and not for the counts.", "The d shell of Ba is wide enough to take in part of the neighbours' states, so its weight at the Fermi level can be too high.", "These states are calculated without spin–orbit coupling, which would split Ba 5p and Bi 6p."], "structure": {"cell": {"a": 6.767, "b": 13.019, "c": 6.726, "beta": 118.47}, "sites": [["Ba", "4e", 0, 0.1373, 0.25], ["Ga", "4e", 0, 0.7259, 0.25], ["Bi", "8f", 0.1908, 0.3916, 0.1434]], "relaxed_in": "r²SCAN+rVV10", "starting_structure": "a calculated one from the Alexandria database"}, "values": {"filled_shells": {"Ba 5p": {"electrons_per_atom": 6.0, "centre_eV": -14.27, "lower_mark_eV": -14.4, "upper_mark_eV": -13.8}, "Ga 4s": {"electrons_per_atom": 1.3, "centre_eV": -6.52, "lower_mark_eV": -11.0, "upper_mark_eV": -3.5}, "Ga 4p": {"electrons_per_atom": 2.2, "centre_eV": null, "lower_mark_eV": null, "upper_mark_eV": -1.2}, "Bi 6s": {"electrons_per_atom": 1.8, "centre_eV": -10.9, "lower_mark_eV": -12.1, "upper_mark_eV": -6.3}, "Bi 6p": {"electrons_per_atom": 3.6, "centre_eV": -2.58, "lower_mark_eV": -5.8, "upper_mark_eV": -0.8}}, "states_at_the_fermi_level_per_eV_per_atom": 0.43, "mean_states_per_eV_per_atom_in_ranges_from_the_fermi_level": {"−1.5 to 0 eV": 0.39, "−0.3 to 0 eV": 0.38, "0 to 0.3 eV": 0.42, "0 to 1.5 eV": 0.47}, "shares_at_the_fermi_level_percent": {"Bi 6p": 56, "Ba 5d": 21, "Ga 4p": 10, "Ga 4s": 5, "Bi 6s": 3, "the rest": 4}, "states_at_the_fermi_level_per_eV_per_atom_of_its_element": {"Ba 5d": 0.36, "Ga 4s": 0.093, "Ga 4p": 0.18, "Bi 6s": 0.03, "Bi 6p": 0.48}}, "ground_state": {"method": "r²SCAN+rVV10", "program": "our DFT code", "energy_above_hull_meV_per_atom": 49, "magnetic_order": "none"}, "notes_on_the_results": {"notes": ["Part of Ga 4p lies far down, among the s bands, which pull its lower mark down to −11.6 eV, and can pull its centre too, which comes out at −3.97 eV, so neither is given as a value.", "Within 1.5 eV of the Fermi level the density of states, per eV and atom and averaged over about 0.1 eV, is highest (0.83) at −1.45 eV. Within 1.5 eV of the Fermi level it is lowest (0.24) at −0.90 eV."]}, "run_times": {"this_property": ["Our DFT code, r²SCAN+rVV10 single point with density of states, 2 runs (8 atoms, 294 k-points, 1,584-point k-mesh for the density of states): 46 to 67 s each on 16 vCPUs (AMD EPYC).", "Of these, the runs added for the analysis of the shells (methods run: r²SCAN+rVV10) used 12 vCPU-minutes.", "Of these, the runs added for the analysis of the Fermi level (methods run: r²SCAN+rVV10) used 18 vCPU-minutes.", "A calculation may also rest on runs that weren't added for it."]}}